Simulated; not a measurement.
{"formula": "Y2RuGa6", "space_group": "P-3m1", "property": "plasma frequency and Fermi velocity", "method": {"name": "r²SCAN", "program": "The DFT code and BoltzTraP2 26.3.1", "known_error": "In our tests on 28 metals, its plasma frequencies missed the measured ones by 13% in the median and were mostly too high, most of all in the magnets Fe and FeSn, at 1.7 and 2.6 times the measured."}, "notes": ["BoltzTraP2 interpolated the bands from 1068 irreducible k-points. The sums over the Fermi surface are at 300 K, without spin–orbit coupling. The plasma frequency is Drude's, unscreened. All electrons are taken to have one mean free path λ, which isn't calculated. Correlations that make electrons heavier are left out."], "values": {"plasma_frequency_eV": 3.54, "rms_fermi_velocity_1e5_m_per_s": 3.73, "resistivity_times_mean_free_path_1e-16_ohm_m2": 16.3, "lowest_plasma_frequency_eV": 3.31, "highest_plasma_frequency_eV": 3.96, "resistivity_times_mean_free_path_along_best_axis_1e-16_ohm_m2": 12.2, "resistivity_times_mean_free_path_along_worst_axis_1e-16_ohm_m2": 19.7}, "structure": {"cell": {"a": 5.75, "c": 5.713}, "sites": [["Y", "2d", "1/3", "2/3", 0.1526], ["Ru", "1a", 0, 0, 0], ["Ga", "6i", 0.1745, 0.8255, 0.6777]], "relaxed_in": "r²SCAN", "starting_structure": "a calculated one from the Alexandria database"}, "ground_state": {"method": "r²SCAN", "program": "dft", "energy_above_hull_meV_per_atom": 107, "magnetic_order": "none"}, "notes_on_the_results": {"notes": ["The plasma frequency is 3.31 eV in the ab plane and 3.96 along c, with a root mean square of 3.54. On their own k-mesh, these sums have 0.63 states per eV and atom at the Fermi level.", "The resistivity times λ is 19.7 × 10⁻¹⁶ Ω m² in the ab plane and 12.2 along c, with a harmonic mean of 16.3."]}, "run_times": {"this_property": ["r²SCAN single point with band energies (9 atoms, 336 k-points, bands at 62 k-points): 16 s on 4 vCPUs (AMD EPYC).", "r²SCAN single point with band energies, 6 runs (9 atoms, 336 k-points): from 11 s (bands at 162 k-points) to 23 s (bands at 1,068 k-points) on 16 vCPUs (AMD EPYC), summing to 94 s.", "BoltzTraP2, band interpolation and Boltzmann transport, 4 runs (9 atoms, 4 bands): from 6 s (62 irreducible k-points) to 12 s (1,068 irreducible k-points) on 4 vCPUs (AMD EPYC), summing to 31 s.", "Together these used 28 vCPU-minutes."]}}